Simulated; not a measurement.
{"formula": "Tl2Pu2TiS6", "space_group": "C2/m", "property": "refractive index and optical absorption", "method": {"name": "r²SCAN+rVV10 by independent particles, moved to HSE06's gap, without excitons, local fields, phonons or spin–orbit coupling", "program": "dft", "known_error": "We have no test on magnets, and in our tests on 54 other crystals with direct gaps over 1.2 eV, it missed the refractive index measured below the gap by 3% on average."}, "notes": ["Spin–orbit coupling, which is left out, splits a partly filled f shell, and may change the gap and this spectrum markedly.", "The onsets share the error of HSE06's gap. We have no test on such magnets, and in our tests on four magnetic dioxides of actinides HSE06 missed the measured gap by 0.3 eV on average.", "Coordinates of k are in the reciprocal axes of the conventional cell.", "The remaining notes are on the crystal's structure and ground state.", "A partly filled 5f shell has several states in r²SCAN, and a calculation can end in one that is up to 0.1 eV per atom above the lowest, with another gap and another ranking of the magnetic orders.", "r²SCAN puts the filled 5f levels of plutonium too high and the empty ones too low, so the real gap may be much wider than r²SCAN's.", "The ground state's two gaps alone don't show whether spin–orbit coupling has inverted the bands.", "r²SCAN+rVV10 can choose the wrong magnetic order, or give one to a crystal that really has none."], "caution": "Some of these results are doubtful; see the notes after them.", "structure": {"cell": {"a": 6.824, "b": 11.583, "c": 7.678, "beta": 107.53}, "sites": [["Tl", "4g", 0, 0.1719, 0], ["Pu", "4h", 0, 0.3331, 0.5], ["Ti", "2c", 0, 0, 0.5], ["S", "4i", 0.231, 0, 0.3045], ["S", "8j", 0.219, 0.1505, 0.6937]], "relaxed_in": "r²SCAN+rVV10", "starting_structure": "a calculated one from the Alexandria database"}, "values": {"refractive_index_at_long_wavelengths": 2.93, "electronic_permittivity": 8.57, "refractive_index_at_589_nm": 3.08, "refractive_index_at_589_nm_by_polarisation": {"nearly perpendicular to the bc plane": 2.82, "at 7° from c": 2.97, "along b": 3.52}, "birefringence_at_long_wavelengths": 0.39, "birefringence_at_589_nm": 0.697, "abbe_number": null, "onset_of_direct_absorption_at_1_per_μm_eV": 1.49, "onset_above_band_gap_eV": 0.33, "onset_of_direct_absorption_at_10_per_μm_eV": 1.59, "direct_absorption_at_589_nm_per_μm": 22, "efficiency_of_an_ideal_solar_cell_0.5_μm_thick_by_direct_absorption_percent": 23.2}, "ground_state": {"method": "r²SCAN+rVV10", "program": "dft", "energy_above_hull_meV_per_atom": 53, "magnetic_order": "ferromagnetic", "kind_of_order_is_decided_in_this_method": false}, "notes_on_the_results": {"notes": ["Every transition is moved up by 1.06 eV, which makes the least direct gap 1.47 eV, as in HSE06. The band gap in HSE06 is 1.16 eV, and without phonons nothing is absorbed between the two.", "The transition across r²SCAN+rVV10's least direct gap, at the zone-boundary point k = (0, 1, 0), is weak: its Kane energy 2|p|²/m is 0.01 eV, as a mean over polarisations. That is summed over the 2 transitions within about 0.03 eV of the lowest. The first transition at that point whose mean Kane energy is 1 eV or more lies 1.79 eV higher.", "Some polarisation reaches 1 per μm at 1.48 eV, and at 1.64 eV all of them do, a spread of 0.16 eV. The first polarisation lies along b and the last nearly perpendicular to the ab plane, 90° apart.", "Up to 8 eV, the mean ε₂, smoothed by 0.1 eV, has peaks of 5.8 at 1.8 eV, 7.6 at 3.7 eV and 8.1 at 6.4 eV.", "Light of 589 nm lies above the direct gap, so the index there is the real part of a complex one, which we haven't tested and which can change fast with the wavelength. The mean index doesn't rise from 656 nm to 486, where it is 3.09 and 2.57, so it has no Abbe number.", "Sunlight (AM1.5G) offers 42.1 mA/cm² above the band gap of 1.16 eV, of which a film 500 nm thick on a mirror, with no reflection at its front, absorbs 29.5 by direct transitions. With only the radiative loss of a perfect absorber with that gap, a film's efficiency would be 23.2%. With so indirect a gap a real film also absorbs with a phonon's help, as silicon does, and could be far more efficient. That is as uncertain as the absorption near the edge.", "The shift exceeds the gap that it corrects, so the strength of the absorption near the edge is uncertain. Where that absorption is strong, the index is uncertain too, even at long wavelengths. In a magnet one shift for all transitions is crude, and those within an ion's own shell, which colour many such crystals, are missing. With Tl and Pu, spin–orbit coupling could lower the edge by anything from almost nothing to about 1.2 eV, and no value from this spectrum is corrected for that. If p, d or f levels of Tl and Pu form a band edge, spin–orbit coupling mixes them, which can brighten a weak or forbidden transition, though not one that parity forbids, and can shrink the spread between polarisations. r²SCAN+rVV10 misplaces the f levels of Pu, so the transitions from or to them are unreliable.", "The remaining notes are on the crystal's structure and ground state.", "The ground state's moments on plutonium are the spins alone, without the orbital moments that spin–orbit coupling brings. The real moments on plutonium, and their order, may be quite different, or they may vanish.", "The magnetic order is undecided, since the lowest states are too close to rank with confidence."]}, "run_times": {"this_property": ["HSE06 single point with band energies, 2 runs (11 atoms, 3×3×3 k-mesh, bands at 6 k-points, spin-polarised): 4.4 to 9.2 min each on 16 vCPUs (Intel Xeon).", "PBEsol+U single point, 2 runs (11 atoms, 12 k-points, spin-polarised): 11 to 30 s each on 4 vCPUs (Intel Xeon).", "PBEsol+U search for the lowest filling of the orbitals (11 atoms, 12 k-points, spin-polarised, light settings): 52 s on 4 vCPUs (Intel Xeon).", "r²SCAN+rVV10 single point with independent-particle optics, 2 runs (11 atoms, 192 k-points, spin-polarised): 68 s (1 k-point for the optics, 44 empty bands) and 12 min (82 empty bands, k·p interpolation between the k-points) on 16 vCPUs.", "Together these used 7.1 vCPU-hours."]}}